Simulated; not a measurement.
{"material": "amorphous B₅₆Si₄₄ oxynitride with 6% N", "nominal_atomic_percent": {"B": 20.97, "N": 3.75, "O": 58.79, "Si": 16.48}, "how_its_cells_were_made": "The learned potential PET-MAD-S 1.6 cooled 6 melts of about 102 atoms (starting temperature 4000 to 4500 K) at 110 to 120 K/ps, with its pressure corrected to DFT's, to 45% of their starting temperature, and then to 300 K in a few ps. VASP, in r²SCAN+rVV10 without spin, then relaxed each glass's atoms and volume at 0 K. Springs kept the hot anions from pairing. So fast a quench leaves more disorder than a real glass has, and the composition may really crystallise or unmix.", "caution": "Some of these results are doubtful; see the notes after them.", "cell": "Number 5 of 6. One cell's values scatter about the glass's.", "atoms_in_the_cell": {"B": 22, "N": 4, "O": 61, "Si": 17}, "structure": {"method": "A learned potential's quench, last relaxed in r²SCAN+rVV10 by our DFT code.", "cubic_cell_side_angstrom": 11.147, "positions_angstrom": {"B": [[6.82, 6.89, 10.41], [10.4, 7.5, 7.24], [0.12, 6.08, 5.75], [2.68, 10.32, 9.87], [7.93, 1.54, 10.6], [0.9, 3.67, 5.26], [1.51, 5.48, 7.61], [9.92, 11.14, 10.17], [10.35, 4.5, 3.92], [10.74, 3.91, 1.62], [2.59, 8.27, 2.59], [9.69, 10.4, 4.35], [3.82, 6.02, 1.87], [0.99, 6.51, 9.79], [8.06, 4.01, 3.31], [5.88, 3.13, 3.47], [6.84, 9.7, 7.44], [7.4, 2.25, 1.81], [10.49, 6.01, 0.37], [7.29, 7.33, 6.41], [4.58, 4.23, 0.31], [0.23, 9.14, 2.95]], "N": [[3.17, 7.03, 2.25], [6.53, 8.29, 7.19], [0.07, 4.89, 5.0], [8.66, 0.6, 9.76]], "O": [[3.73, 10.98, 9.27], [4.71, 3.11, 4.16], [10.98, 8.67, 7.62], [1.1, 2.62, 9.38], [8.45, 9.84, 4.2], [2.85, 9.77, 11.09], [3.52, 3.7, 8.72], [2.87, 2.46, 2.46], [1.19, 6.35, 6.63], [0.99, 0.1, 6.06], [7.6, 6.14, 7.01], [1.32, 8.36, 3.09], [3.5, 10.58, 6.6], [6.59, 8.43, 2.91], [10.18, 9.84, 9.8], [6.8, 7.03, 0.63], [10.93, 3.69, 2.95], [7.64, 1.82, 7.58], [7.75, 6.14, 9.75], [9.87, 7.22, 0.33], [6.18, 2.22, 2.45], [4.76, 6.07, 7.99], [0.35, 5.67, 10.66], [4.26, 0.46, 1.29], [8.15, 9.17, 0.92], [10.11, 5.09, 1.29], [7.75, 1.38, 0.81], [1.54, 10.19, 9.11], [2.13, 1.43, 0.22], [5.02, 4.94, 10.38], [6.06, 3.84, 8.14], [1.81, 5.91, 8.87], [5.84, 10.54, 7.85], [3.3, 9.45, 2.44], [4.05, 8.6, 8.17], [8.67, 4.19, 8.33], [2.56, 1.78, 7.29], [8.34, 3.16, 2.26], [9.76, 0.51, 4.89], [8.1, 10.26, 7.38], [9.07, 7.64, 2.85], [5.89, 7.63, 9.74], [7.35, 2.66, 10.06], [4.31, 2.91, 0.26], [10.88, 0.74, 10.77], [3.04, 1.14, 4.74], [9.85, 6.67, 8.23], [10.07, 0.89, 7.43], [0.87, 7.85, 9.9], [0.16, 2.54, 5.63], [1.46, 4.15, 7.29], [9.01, 4.76, 3.93], [0.08, 3.07, 0.67], [10.31, 7.07, 5.92], [6.8, 4.07, 3.83], [2.18, 3.6, 4.76], [10.74, 9.27, 1.72], [5.42, 9.37, 0.75], [10.85, 9.76, 4.04], [7.62, 7.5, 5.12], [4.41, 4.9, 1.52]], "Si": [[8.47, 5.8, 8.33], [3.19, 2.58, 4.04], [3.42, 1.82, 1.1], [7.44, 3.13, 8.5], [4.26, 10.2, 7.95], [0.73, 1.99, 10.83], [4.82, 4.64, 8.78], [7.94, 8.34, 3.81], [0.32, 9.13, 9.11], [9.46, 8.33, 1.41], [3.98, 10.03, 1.1], [5.3, 7.59, 8.23], [8.58, 0.56, 8.01], [2.16, 3.0, 8.23], [6.67, 8.53, 1.29], [10.82, 1.04, 5.99], [2.51, 0.61, 6.16]]}}, "density": {"method": "The volume that VASP's r²SCAN+rVV10 gave after the learned potential's quench.", "known_error": "It was 4% from the measured density (root mean square) in 45 oxide glasses and dense films.", "g_per_cm3": 2.09}, "thermal_conductivity": {"method": "Calculated by the harmonic theory of Allen and Feldman, in r²SCAN+rVV10 without spin, by our plane-wave PAW DFT code. That relaxed the cell's atoms again at its volume, to 0.003 eV/Å, and found its force constants by perturbation theory, at 500 eV and Γ. They were interpolated to 4×4×4 wavevectors, with the long-ranged forces of the Born charges. A mode's diffusivity sums its couplings to the others by the heat flux, and we gave that sum's delta function a Gaussian's standard deviation of 1.8 meV, which is four spacings of the lower half of the modes. The modes have Bose–Einstein statistics, and the structure is frozen at every temperature. Anharmonicity, the long free paths of sound waves, any electrons' heat and a film's interfaces are left out.", "known_error": "It usually reads low, and it failed its check on films. For about 55 bulk oxide glasses at room temperature, it gave a median 0.8 of the measured value, and 0.65 to 1.1 for eight in ten. About a quarter of those were measured as diffusivities, which we multiplied by our own heat capacities. For 19 oxide and nitride films the median was 0.8 too, but that range was 0.5 to 1.6, and it predicted the changes between one laboratory's films no better than assuming none. In–Zn and In–Ga–Zn oxides read 0.45 to 0.75, and no oxide of Hf or Zr could be checked. Other temperatures are nearly unchecked, and the cold values can be much lower still, as Si₃N₄'s was at 100 K.", "at_300_k_w_per_m_k": 0.742, "along_x_y_and_z_at_300_k_w_per_m_k": [0.752, 0.738, 0.735], "by_temperature_w_per_m_k": {"100 K": 0.36, "150 K": 0.496, "200 K": 0.598, "250 K": 0.678, "300 K": 0.742, "400 K": 0.838, "500 K": 0.905, "600 K": 0.953}}, "dielectric_response": {"method": "Perturbation theory in r²SCAN+rVV10 by our DFT code, on a shifted 2×2×2 mesh, with the ions' part from the harmonic modes at Γ. One soft mode can dominate that part in a cell.", "known_error": "These weren't themselves checked against measurements. In 356 oxide cells both constants were a median 2% above those of a method in VASP, whose static constant erred by about 25% against measured oxides. That one was 1.6 to 1.8 times too high for five of nine films with much La or Zr, and only 0.4 to 0.6 of the four highest measured constants, those of Nb₂O₅, SrTa₂O₆, LaLuO₃ and a bismuth borate.", "electronic_dielectric_constant": 2.24, "static_dielectric_constant": 3.82, "mean_born_charges_e": {"B": 2.21, "N": -1.8, "O": -1.59, "Si": 3.27}}, "notes_on_the_results": {"caution": ["In this cell, as last relaxed in r²SCAN+rVV10 by our DFT code, boron has only two neighbours within 2 Å at 1 of 22 sites. The learned potential's fast quench often leaves such atoms, which a real glass needn't have. In r²SCAN+rVV10, cells with them typically have a harmonic mode at 1,800 to 2,100 cm⁻¹, which cells without them lack."]}, "run_times": ["r²SCAN+rVV10 relaxation, perturbation theory with a field and Allen–Feldman sums in our DFT code (104 atoms): 410 s on 16 vCPUs (AMD EPYC)."]}